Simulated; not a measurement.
{"formula": "ScSi2", "space_group": "Cmcm", "property": "relaxed structure and formation energy", "method": {"name": "r²SCAN", "program": "dft", "known_error": "On alloys and other crystals with few anions or none in our tests, it missed measured formation enthalpies by 0.05 eV per atom and volumes by 1.5% on average. Its competing phases and elements may have used any of our builds. Put on one zero, their energies agreed within 0.13 meV per atom in nine of ten, but about one magnetic run in fifty ended in another state."}, "notes": ["A learned potential took the relaxation's first steps, and DFT finished it. No distortion of lower symmetry was looked for, except any that an order of spins or orbitals brings, so the crystal may be unstable against one.", "The hull is built from a list of measured and predicted phases of these elements, in the same method. Most of those were relaxed by a learned potential and then loosely by DFT, which in a few left the potential's cell as it was.", "In our tests the cohesive energies of 22 transition metals missed by 0.4 eV per atom on average, and a compound carries its elements' errors in proportion.", "The states at the Fermi level are averaged over about 0.1 eV.", "A label such as Si1 counts that element's sites, in the structure's order.", "The formation energy is relative to hcp Sc (ferromagnetic in r²SCAN, unlike the real metal; the moments lower that metal by about 40 meV per Sc atom) and diamond Si."], "caution": "Some of these results are doubtful; see the notes after them.", "structure": {"cell": {"a": 3.742, "b": 14.718, "c": 3.668}, "sites": [["Sc", "4c", 0, 0.1031, 0.25], ["Si", "4c", 0, 0.4495, 0.25], ["Si", "4c", 0, 0.7492, 0.25]], "relaxed_in": "r²SCAN", "before_relaxation": {"source": "a calculated one from the Open Quantum Materials Database", "space_group": "Cmcm", "cell": {"a": 3.768, "b": 14.488, "c": 3.677}, "sites": [["Sc", "4c", 0, 0.1019, 0.25], ["Si", "4c", 0, 0.4466, 0.25], ["Si", "4c", 0, 0.7495, 0.25]]}}, "values": {"formation_energy_eV_per_atom": -0.506, "energy_above_hull_meV_per_atom": 73, "cohesive_energy_eV_per_atom": 4.96, "band_gap_eV": 0.0, "states_at_fermi_level_per_eV_per_atom": 0.35, "unenhanced_sommerfeld_coefficient_mJ_per_K2_per_mol_of_atoms": 0.82, "density_g_per_cm3": 3.32, "volume_Å3_per_atom": 16.84, "magnetic_order": "none", "dimensions_of_bonding": 3, "is_polar": false, "nearest_neighbours_Å": {"Si–Si": 2.36, "Sc–Si": 2.73}, "neighbours": {"Sc": "10 Si at 2.73 to 2.93 Å and 2 Sc at 3.55 Å", "Si1": "2 Si at 2.36 Å (102° apart) and 6 Sc (4 at 2.73 and 2 at 2.93 Å)", "Si2": "4 Si at 2.62 Å and 4 Sc (2 at 2.84 and 2 at 2.85 Å)"}, "lowest_mixture_of_other_formulas": [{"formula": "ScSi", "space_group": "Cmcm", "share_of_atoms": 0.667, "formation_energy_eV_per_atom": -0.87, "structure_is_from": "the Materials Project"}, {"formula": "Si", "share_of_atoms": 0.333}], "energy_above_that_mixture_meV_per_atom": 73}, "measured": ["Measured on ScSi2 (P6/mmm): volume 15.02 Å³/atom (diffraction)."], "notes_on_the_results": {"notes": ["Another structure of this formula, one built by analogy with a form of ScSn₂, in space group I4_1/amd, lies 3 meV per atom above the crystal, which counts as a tie, and has nearly the same volume.", "The relaxed crystal is itself among the listed phases, one built by analogy with a form of ScGe₂.", "No lower state came from starting with parallel spins."]}, "run_times": {"relaxation_and_ground_state": ["The learned potential PET-MAD, first guess at the structure, which DFT may not use (6 atoms): 11 s on 4 vCPUs (AMD EPYC).", "r²SCAN single point, 5 runs (6 atoms): from 6 s (100 k-points, spin-polarised) to 15 s (896 k-points) on 4 vCPUs (AMD EPYC), summing to 51 s.", "r²SCAN relaxation (6 atoms, 384 k-points, 6 steps): 18 s on 4 vCPUs (AMD EPYC).", "r²SCAN relaxation (6 atoms, 896 k-points, 5 steps): 12 s on 16 vCPUs (AMD EPYC).", "r²SCAN single point with band energies (6 atoms, 448 k-points, bands at 351 k-points): 5 s on 16 vCPUs (AMD EPYC).", "Together these used 9.9 vCPU-minutes."]}}